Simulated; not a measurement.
{"compound": "Ga2(C4H7O3)2(Me)4", "formula": "C12H26Ga2O6", "g_per_mol": 405.8, "ligands_with_charges_guessed_from_their_bond_lengths": {"C4H7O3": "COC(=O)C(C)[O-], bound by 1 O to 2 metal atoms", "Me": "[CH3-], bound by 1 C"}, "crystal": "The start is a measured structure (at 150 K, Horeglad et al., 2010, doi:10.1021/om100110p; COD 4065751). As it's used here, it's in P2_1 and is made of molecules, with 2 C12H26Ga2O6 in a primitive cell.", "method": "Plane-wave PAW DFT in VASP 6.6.1, at 520 eV, without spin–orbit coupling. rev-vdW-DF2 relaxed the crystal, with its cell and in its starting symmetry unless a mode at Γ proved clearly unstable, and the free molecule. r²SCAN-D4, r²SCAN+rVV10 and, in all but the dearest crystals, PBE0-D4 are single points on those structures. The compound is taken to stay this crystal and to evaporate whole: melting, other crystal forms, the loss of a ligand and decomposition weren't calculated, so a value doesn't show that it can be sublimed. Each molecule is in a cube that keeps it over 9 Å from its images, with a dipole correction. The crystal's k-mesh is 2×2×1 for its energies, in a primitive cell of 7.1×7.7×15.9 Å. PBE0's exact exchange is cut off at 7 Å in both phases. No other size of molecule was tried in the vapour. Every method shares rev-vdW-DF2's harmonic vibrations. The crystal has no thermal expansion or disorder, which overstates the entropy of sublimation and the pressure. The gas is ideal, with one conformer and any mirror image. Above its melting point the real pressure is the liquid's, which is lower. The vibrations come from finite differences, of 0.007 Å in the gas and 0.007 Å in the crystal, in a cell of 184 atoms at one k-point, with Phonopy and no dipole–dipole correction. Imaginary modes count as real, and none as under 8 cm⁻¹. By our own approximation, each group that can turn has a weak further spring, so that its entropy tends to a free rotor's and doesn't grow without limit.", "known_errors": ["In a check against measurements, rev-vdW-DF2 met our marks for enthalpies and temperatures, but missed our mark for changes between like compounds. They're mostly halides, carbonyls, cyclopentadienyls and β-diketonates, with no amide or alkoxide. Some vibrations, single points and gases' shapes were redone after its first scores.", "On 69 measured crystals the enthalpy's mean error was 13% in rev-vdW-DF2, 13% in r²SCAN-D4, 19% in r²SCAN+rVV10 and 11% in PBE0-D4, with biases of +8%, +3%, +17% and +3%. Part of that is the measurements', as two of one compound differ by 13% on average, in the 39 that have several. In rev-vdW-DF2 the change between 92 like pairs was off by 14 kJ/mol (81% of its mean size), with the right sign in 40 of the 53 changes of 10 kJ/mol or more.", "On 29, the kelvins at which a measured pressure is reached were off by 8%, 12%, 8% and 12%, in that order of methods, and the pressures by a mean 1.0, 1.6, 1.0 and 1.7 powers of ten. For the 16 metal-organics, hypothetical packings included, log10 of the calculated pressure over the measured one averaged +1.2, +1.9, +0.1 and +2.4, and 9 M(acac)3's entropies of sublimation were 12 to 20% too high, which r²SCAN+rVV10's high enthalpies offset.", "Hypothetical packings were off by 24% in 25 enthalpies and 15% in 6 temperatures, in rev-vdW-DF2. The worst temperature, ZrBr4's, was off by -44%.", "A second DFT program, our DFT code, repeated 44 early crystals' static energies on the same structures. It differed by a mean 1.5% in r²SCAN+rVV10, but was always lower in rev-vdW-DF2: by 4 to 7% for compounds with carbon, and by up to 18% for halides.", "In small crystals, 680 eV (six tested) or finer grids (five) moved the static energies by 0.6% at most. Another 3 Å on the least vacuum and the mesh's least repeat (eleven) moved them by up to 0.3%, or 2% in SbI3. A larger cell for the vibrations moved six crystals' entropies by up to 1.6%, and their lowest optical modes by up to 7%, but in 39 whose first cell had forces of over 0.04 eV/Å it moved the entropy by up to 6%, and in 17 of those a low mode by 10 to 58%. ", "For a random 30 early molecules of over 35 atoms, a longer search of the gas's shapes, from another seed, gained at most 0.6 kJ/mol (0.3% of the static energy). "], "spin": {"net_unpaired_electrons": "0", "about": "No other spin of the crystal's own molecule was calculated. The monomer's spin was chosen separately."}, "sublimation": [{"change": "Ga2(C4H7O3)2(Me)4, crystal → Ga2(C4H7O3)2(Me)4, gas", "static_energy_kJ_per_mol": {"rev-vdW-DF2": 118.8, "r²SCAN-D4": 114.3, "r²SCAN+rVV10": 127.1, "PBE0-D4": 110.9, "range": "16.2 kJ/mol, 14% of their mean size"}, "enthalpy_at_298_K_kJ_per_mol": {"rev-vdW-DF2": 114.1, "r²SCAN-D4": 109.5, "r²SCAN+rVV10": 122.4, "PBE0-D4": 106.2, "range": "16.2 kJ/mol, 14% of their mean size"}, "entropy_at_298_K_and_1_bar_J_per_mol_K": 258, "zero_point_change_kJ_per_mol": -4.7}, {"change": "1/2 Ga2(C4H7O3)2(Me)4, crystal → GaC6H13O3 (the monomer), gas", "static_energy_kJ_per_mol": {"rev-vdW-DF2": 115.0, "r²SCAN-D4": 118.1, "r²SCAN+rVV10": 126.3, "PBE0-D4": 114.7, "range": "11.6 kJ/mol, 10% of their mean size"}, "enthalpy_at_298_K_kJ_per_mol": {"rev-vdW-DF2": 109.0, "r²SCAN-D4": 112.0, "r²SCAN+rVV10": 120.2, "PBE0-D4": 108.6, "range": "11.6 kJ/mol, 10% of their mean size"}, "entropy_at_298_K_and_1_bar_J_per_mol_K": 222, "zero_point_change_kJ_per_mol": -4.8}], "vapour_pressure_over_the_crystal": {"°C": [25, 50, 100, 150], "log10_Pa": {"r²SCAN-D4": [-0.7, 0.8, 3.1, 4.9], "r²SCAN+rVV10": [-2.9, -1.3, 1.3, 3.3], "PBE0-D4": [1.3, 3.6, 5.3]}, "K_at_which_it_is_133_Pa_(1_Torr)": {"rev-vdW-DF2": 364, "r²SCAN-D4": 350, "r²SCAN+rVV10": 391, "PBE0-D4": 339, "range": "52 K, 14% of their mean size"}, "share_of_the_molecules_there": {"Ga2(C4H7O3)2(Me)4": {"rev-vdW-DF2": 0.94, "r²SCAN-D4": 0.99, "r²SCAN+rVV10": 0.98, "PBE0-D4": 0.99}, "GaC6H13O3 (the monomer)": {"rev-vdW-DF2": 0.063, "r²SCAN-D4": 0.0054, "r²SCAN+rVV10": 0.024, "PBE0-D4": 0.0052}}}, "parts_of_the_first_static_energy_kJ_per_mol": {"parting_the_rigid_molecules_in_rev-vdW-DF2": 126.8, "their_relaxing_in_the_gas_in_rev-vdW-DF2": -7.9, "the_D4_term_of_r²SCAN-D4": 71.8, "the_D4_term_of_PBE0-D4": 118.1}, "in_rev-vdW-DF2": {"mean_bonds_Å": {"measured": {"Ga–O": 1.982, "Ga–C": 1.956}, "relaxed_crystal": {"Ga–O": 2.019, "Ga–C": 1.974}, "gas": {"Ga–O": 2.026, "Ga–C": 1.968}}, "crystal": {"density_g_per_cm3": 1.534, "short_contacts_between_molecules_Å": {"H···H": 2.16, "C···H": 2.77, "C···C": 3.4, "Ga···C": 3.95}, "lowest_optical_modes_at_Γ_cm-1": "15 23 27 30 38 44 45 50 53 60 61 66", "space_group": "P2_1", "hall_symbol": "P 2yb", "cell_Å_and_degrees": [7.148, 15.891, 7.736, 90.0, 91.738, 90.0], "fractional_sites": "Ga 0.2085 0.3797 0.4821; Ga 0.9586 0.2681 0.2204; O 0.7531 0.3509 0.0388; O 0.4091 0.2907 0.6722; O 0.6800 0.4878 0.9937; O 0.4325 0.1524 0.7397; O 0.0054 0.3862 0.2861; O 0.1647 0.2621 0.4142; C 0.7755 0.4259 0.0736; C 0.3604 0.2172 0.6497; C 0.5408 0.4600 0.8649; C 0.5729 0.1745 0.8721; C 0.0470 0.5228 0.1500; C 0.2656 0.1168 0.4077; C 0.9114 0.4564 0.2155; C 0.2079 0.1918 0.5179; C 0.0631 0.4185 0.6802; C 0.4334 0.4224 0.3694; C 0.7483 0.2148 0.3395; C 0.1080 0.2385 0.0191; H 0.6087 0.4265 0.7598; H 0.4720 0.5175 0.8174; H 0.4405 0.4174 0.9249; H 0.6953 0.2027 0.8117; H 0.6095 0.1150 0.9361; H 0.5149 0.2198 0.9630; H 0.1363 0.5453 0.2589; H 0.9705 0.5767 0.0936; H 0.1372 0.4953 0.0518; H 0.1491 0.0987 0.3192; H 0.3040 0.0622 0.4886; H 0.3862 0.1344 0.3304; H 0.8216 0.4860 0.3134; H 0.0856 0.1731 0.5958; H 0.9180 0.3954 0.6653; H 0.0592 0.4878 0.6863; H 0.1224 0.3946 0.8035; H 0.4375 0.4916 0.3611; H 0.4333 0.3965 0.2372; H 0.5606 0.4002 0.4391; H 0.7463 0.2376 0.4741; H 0.7615 0.1456 0.3422; H 0.6135 0.2314 0.2760; H 0.1786 0.1774 0.0369; H 0.0231 0.2373 0.8980; H 0.2168 0.2871 0.0068"}, "gas": {"Ga2(C4H7O3)2(Me)4": {"search": "The learned potential OrbMol-v2 relaxed 40 shaken starts, with any groups turned, and no other isomer tried. DFT relaxed the shape that it has in the crystal's start, and the potential's lowest. They ended within 0.3 kJ/mol.", "ligand_atoms_at_bonding_distance": "Ga has 2 C and 2 O (×2)", "dipole_D": 2.08, "symmetry_within_0.3_Å": {"symmetry_number": 2, "is_chiral": true}, "lowest_modes_cm-1": "22 26 33 41 49 57 61 65 71 83 88 94", "structure_Å": "Ga 0.603 1.316 -0.670; Ga -0.275 -1.496 0.481; O -1.989 -2.586 -1.014; O 2.004 2.578 1.006; O -3.431 -1.816 -2.582; O 2.269 2.452 3.251; O -0.473 -0.389 -1.150; O 0.966 0.118 0.865; C -2.349 -1.706 -1.788; C 1.879 1.964 2.060; C -4.174 -3.054 -2.453; C 2.842 3.784 3.220; C -1.325 -0.036 -3.388; C 2.117 -0.399 2.932; C -1.642 -0.364 -1.927; C 1.234 0.587 2.161; C -0.841 2.610 -0.292; C 2.081 1.258 -1.958; C -1.736 -1.198 1.776; C 1.007 -2.950 0.179; H -3.534 -3.907 -2.717; H -5.012 -2.962 -3.150; H -4.531 -3.173 -1.421; H 3.745 3.792 2.596; H 3.083 4.019 4.262; H 2.113 4.498 2.815; H -0.852 0.955 -3.444; H -2.238 -0.026 -3.999; H -0.621 -0.778 -3.794; H 1.598 -1.364 3.014; H 2.336 -0.028 3.942; H 3.061 -0.559 2.388; H -2.364 0.392 -1.541; H 0.292 0.743 2.735; H -1.412 2.301 0.599; H -1.547 2.689 -1.134; H -0.424 3.610 -0.107; H 1.718 1.360 -2.992; H 2.596 0.289 -1.869; H 2.804 2.062 -1.759; H -2.286 -0.275 1.532; H -1.353 -1.100 2.805; H -2.444 -2.038 1.759; H 1.586 -3.170 1.088; H 0.489 -3.866 -0.138; H 1.710 -2.649 -0.612"}, "GaC6H13O3 (the monomer)": {"search": "The learned potential OrbMol-v2 relaxed 40 shaken starts, with its groups turned and its ligands swung about the metal. DFT relaxed the shape that it has in the crystal's start, and the potential's lowest. They ended within 0.3 kJ/mol.", "net_unpaired_electrons": 0, "ligand_atoms_at_bonding_distance": "Ga has 2 C and 2 O", "dipole_D": 4.23, "symmetry_within_0.3_Å": {"symmetry_number": 1, "is_chiral": true}, "lowest_modes_cm-1": "39 43 51 64 116 124 128 138 145 162 188 226", "structure_Å": "Ga 1.043 0.652 -0.471; O 0.023 -0.319 1.160; O -2.016 -1.192 1.549; O -0.686 0.628 -1.237; C -1.131 -0.573 0.774; C -1.559 -1.574 2.876; C 1.508 2.442 0.190; C 2.222 -0.782 -1.129; C -1.866 -1.503 -1.424; C -1.609 -0.208 -0.626; H -0.711 -2.265 2.794; H -2.420 -2.058 3.346; H -1.254 -0.680 3.436; H 1.747 3.104 -0.657; H 2.381 2.414 0.857; H 0.657 2.878 0.732; H 3.119 -0.886 -0.500; H 2.551 -0.557 -2.155; H 1.693 -1.746 -1.147; H -2.194 -1.218 -2.433; H -2.640 -2.127 -0.953; H -0.935 -2.083 -1.516; H -2.585 0.311 -0.494"}}}, "run_times": ["r²SCAN single point on a molecule, to choose its spin, in VASP, 2 runs (23 to 46 atoms): 50 to 64 s each on 16 vCPUs (AMD EPYC).", "rev-vdW-DF2 relaxation of a crystal and its cell in VASP (92 atoms): 895 s on 16 vCPUs (Intel Xeon).", "rev-vdW-DF2 force constants of a crystal by finite differences in VASP, 5 runs (184 atoms): 3,309 to 5,254 s each on 16 vCPUs (AMD EPYC, Intel Xeon).", "phonons and free energies from the force constants, in Phonopy (92 atoms): 5 s on 4 vCPUs (AMD EPYC).", "single points on a crystal, up to r²SCAN+rVV10, in VASP (92 atoms): 323 s on 16 vCPUs (Intel Xeon).", "single points on a crystal, up to PBE0, in VASP (92 atoms): 1,134 s on 16 vCPUs (AMD EPYC).", "rev-vdW-DF2 single point on a molecule in its crystal's shape, in VASP (46 atoms): 303 s on 16 vCPUs (AMD EPYC).", "a search of a molecule's shapes, with the learned potential OrbMol-v2, 4 runs (23 to 46 atoms): 32 to 225 s each on 8 vCPUs (AMD EPYC, Intel Xeon).", "rev-vdW-DF2 relaxation of a molecule in VASP, 4 runs (23 to 46 atoms): 605 to 1,809 s each on 16 vCPUs (AMD EPYC, Intel Xeon).", "rev-vdW-DF2 force constants of a molecule by finite differences in VASP, 7 runs (23 to 46 atoms): 1,247 to 2,301 s each on 16 vCPUs (AMD EPYC).", "single points on a molecule, up to r²SCAN+rVV10, in VASP, 2 runs (23 to 46 atoms): 256 to 516 s each on 16 vCPUs (AMD EPYC).", "single points on a molecule, up to PBE0, in VASP, 2 runs (23 to 46 atoms): 120 to 929 s each on 16 vCPUs (AMD EPYC)."]}